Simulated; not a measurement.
{"material": "amorphous Ge₃₀Sb₁₃As₁₂Te₄₅", "nominal_atomic_percent": {"As": 12.0, "Ge": 30.0, "Sb": 13.0, "Te": 45.0}, "how_its_cells_were_made": "A learned potential (a NEP) cooled 6 melts of about 100 atoms (starting temperature 1200 K) at 0.7 to 2.1 K/ps, under 0.3 GPa, and another, PET-MAD, annealed them. VASP, in r²SCAN+rVV10 without spin, then relaxed each glass's atoms and volume at 0 K. The melts were cooled under a load, which was chosen to bring six trial glasses near their measured densities. So fast a quench leaves more disorder than a real glass has, and the composition may really crystallise or unmix.", "cell": "Number 5 of 6. One cell's values scatter about the glass's.", "atoms_in_the_cell": {"As": 12, "Ge": 29, "Sb": 12, "Te": 44}, "structure": {"method": "A learned potential's quench, last relaxed in r²SCAN+rVV10 by our DFT code.", "cubic_cell_side_angstrom": 14.416, "positions_angstrom": {"As": [[8.75, 12.06, 12.86], [0.11, 1.27, 0.37], [10.85, 10.65, 1.9], [12.22, 1.19, 4.17], [6.15, 14.07, 0.34], [13.41, 11.92, 9.99], [0.02, 14.17, 10.49], [6.39, 2.59, 1.42], [5.19, 1.22, 3.15], [6.36, 12.59, 12.82], [3.07, 6.21, 5.02], [3.01, 2.22, 3.46]], "Ge": [[13.52, 0.07, 2.39], [2.49, 1.17, 1.18], [11.89, 12.91, 1.28], [9.9, 6.25, 11.44], [9.73, 13.24, 9.31], [6.08, 10.71, 6.84], [8.24, 9.81, 11.69], [8.75, 11.16, 0.71], [0.78, 7.02, 7.86], [5.28, 7.12, 5.66], [8.69, 3.35, 10.53], [0.24, 13.85, 13.02], [3.72, 13.42, 0.57], [8.87, 8.6, 4.93], [11.68, 9.33, 9.67], [5.5, 10.53, 13.9], [13.15, 12.31, 7.58], [12.0, 4.71, 1.72], [3.24, 12.88, 7.94], [10.67, 7.03, 4.08], [13.07, 7.73, 14.06], [13.6, 6.55, 1.71], [2.16, 10.23, 5.18], [10.44, 13.93, 11.71], [12.34, 3.59, 3.89], [1.07, 9.44, 7.27], [3.53, 4.65, 3.08], [13.19, 6.01, 6.6], [1.64, 4.0, 13.35]], "Sb": [[9.77, 0.27, 3.38], [5.91, 4.96, 12.5], [11.9, 3.41, 13.81], [6.51, 2.06, 5.35], [3.24, 7.77, 14.1], [1.37, 10.6, 9.71], [8.17, 8.05, 7.52], [7.39, 0.02, 8.66], [12.04, 2.06, 7.72], [1.2, 3.14, 8.08], [4.34, 1.23, 10.51], [1.18, 13.74, 3.91]], "Te": [[5.93, 5.09, 2.17], [7.26, 6.9, 10.97], [7.29, 13.82, 5.79], [9.85, 11.02, 4.34], [12.33, 1.36, 10.53], [13.17, 4.56, 8.91], [8.51, 2.8, 3.37], [10.57, 7.0, 8.5], [3.1, 5.9, 11.99], [3.85, 1.14, 7.65], [10.63, 4.77, 5.5], [7.46, 8.91, 0.13], [12.9, 9.89, 6.72], [0.56, 14.01, 6.68], [10.65, 8.82, 12.35], [1.64, 5.42, 1.39], [4.09, 2.42, 13.93], [2.69, 13.02, 12.58], [9.19, 4.3, 13.49], [6.43, 8.61, 3.81], [9.24, 2.47, 7.86], [2.91, 5.39, 8.23], [13.49, 5.51, 12.58], [1.82, 2.46, 10.86], [7.13, 5.56, 6.59], [3.78, 10.97, 1.48], [0.23, 8.01, 10.29], [4.48, 8.67, 7.66], [5.67, 12.04, 9.19], [4.06, 12.09, 5.41], [2.71, 8.33, 3.47], [12.94, 11.9, 13.55], [0.83, 9.21, 13.87], [7.2, 12.6, 2.27], [5.91, 3.64, 9.99], [9.26, 10.69, 9.1], [13.19, 7.96, 3.88], [4.32, 9.35, 11.96], [8.15, 1.0, 11.67], [10.24, 0.44, 0.57], [10.99, 13.6, 6.99], [9.83, 6.17, 1.78], [0.2, 4.21, 5.04], [0.41, 11.17, 3.41]]}}, "density": {"method": "The volume that VASP's r²SCAN+rVV10 gave after the learned potential's quench.", "known_error": "It was about 4% under the measured density in 32 chalcogenide glasses and films.", "g_per_cm3": 5.59}, "thermal_conductivity": {"method": "Calculated by the harmonic theory of Allen and Feldman, in r²SCAN+rVV10 without spin, by our plane-wave PAW DFT code. That relaxed the cell's atoms again at its volume, to 0.003 eV/Å, and found its force constants by perturbation theory, at 300 eV and Γ. They were interpolated to 4×4×4 wavevectors. The long-ranged forces of the Born charges are left out in this cell, where the filled and empty levels at that k-point, which may be a defect's, lie within 0.5 eV, and the levels there are smeared by 0.05 eV. A mode's diffusivity sums its couplings to the others by the heat flux, and we gave that sum's delta function a Gaussian's standard deviation of 0.34 meV, which is four spacings of the lower half of the modes. The modes have Bose–Einstein statistics, and the structure is frozen at every temperature. Anharmonicity, the long free paths of sound waves, any electrons' heat and a film's interfaces are left out.", "known_error": "It usually reads low, and it failed its check on changes. For about 35 chalcogenide glasses and films at room temperature, it gave a median of about 0.75 of the measured value, and 0.6 to 1.15 for eight in ten. Most bulk selenides read about 0.7, as did Ge₂Sb₂Te₅, the best-measured film, while one laboratory's films and two Te-rich glasses mostly read high. It followed the changes among bulk Ge–Ga–Se glasses, but among like tellurides it did worse than assuming none. Other temperatures are unchecked, and many such glasses soften or crystallise below 600 K.", "at_300_k_w_per_m_k": 0.162, "along_x_y_and_z_at_300_k_w_per_m_k": [0.175, 0.169, 0.143], "by_temperature_w_per_m_k": {"100 K": 0.151, "150 K": 0.158, "200 K": 0.16, "250 K": 0.162, "300 K": 0.162, "400 K": 0.163, "500 K": 0.163, "600 K": 0.163}}, "notes_on_the_results": {"remarks": ["1 of the 6 melts showed Bragg peaks at first, and ended amorphous only when cooled again, faster."]}, "run_times": ["r²SCAN+rVV10 relaxation, perturbation theory and Allen–Feldman sums in our DFT code (97 atoms): 676 s on 16 vCPUs (AMD EPYC)."]}